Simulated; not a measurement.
{"formula": "Tl2CePuS4", "space_group": "P2/m", "property": "altermagnetism and spin splitting", "method": {"name": "r²SCAN+rVV10", "program": "dft", "known_error": "Its classing of a given order agreed with a second analysis for all 137 antiferromagnets in our tests, so it is as sure as the calculated order and structure."}, "notes": ["These values belong to the calculated collinear order, which may well not be the real one, and another order would have others.", "The values leave out spin–orbit coupling.", "The remaining notes are on the crystal's structure and ground state.", "r²SCAN leaves the 4f electron of trivalent Ce at the Fermi level, which can make an insulator a metal. A partly filled 4f shell has several states in r²SCAN, and a calculation can end in one that is up to 0.1 eV per atom above the lowest.", "A partly filled 5f shell has several states in r²SCAN, and a calculation can end in one that is up to 0.1 eV per atom above the lowest, with another gap and another ranking of the magnetic orders.", "The moments on plutonium are the spins alone, without the orbital moment, which opposes the spin and is usually as large or larger. The real moments on plutonium, and their order, may be quite different, or they may vanish. With five 5f electrons plutonium's real moment is about 1 μB at most, and with six it is zero, so a larger spin here doesn't mean a larger real moment.", "r²SCAN puts the filled 5f levels of plutonium too high and the empty ones too low, so the real gap may be much wider than r²SCAN's.", "r²SCAN+rVV10 can choose the wrong magnetic order, or give one to a crystal that really has none."], "values": {"is_altermagnet": false, "largest_spin_moment_within_a_sphere_μB": 4.72}, "structure": {"cell": {"a": 7.179, "b": 4.163, "c": 7.753, "beta": 108.08}, "sites": [["Tl", "1a", 0, 0, 0], ["Tl", "1e", 0.5, 0.5, 0], ["Ce", "1f", 0, 0.5, 0.5], ["Pu", "1g", 0.5, 0, 0.5], ["S", "2m", 0.2398, 0, 0.7054], ["S", "2n", 0.2705, 0.5, 0.2972]], "relaxed_in": "r²SCAN+rVV10", "starting_structure": "a calculated one from the Alexandria database"}, "ground_state": {"method": "r²SCAN+rVV10", "program": "dft", "energy_above_hull_meV_per_atom": 1, "magnetic_order": "antiferromagnetic"}, "notes_on_the_results": {"notes": ["In the calculated order, Pu spins are opposed in all of the Pu–Pu pairs at 4.16 Å. In the calculated order, Ce spins are opposed in all of the Ce–Ce pairs at 4.16 Å. The real crystal's pattern can be another.", "It isn't an altermagnet, since a translation takes one spin's atoms to the other's, which makes the two spins' bands the same at every k-point. None of the orders that were searched is one."]}}